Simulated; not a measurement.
{"series": "Impurities in place of the oxide's cation at interface 1, in a stack of monoclinic ZrO₂(010) between TiN(001) electrodes, by the element", "what_changes": "the element", "about": "These values are gathered from the members' own records, and the series may have further members that aren't given here. A pair of members is compared in the methods that have both. The methods disagree on it if two put it in opposite orders, each by more than any stated margin, and it's otherwise too close to tell if one is within that margin. Signs are counted likewise. A percentage is null where the mean size is within the margin. Agreement between methods doesn't show that they're right.", "quantities": [{"quantity": "the formation energy at the electrode's Fermi level, with atoms from their elements, in eV", "methods_and_checks": ["Plane-wave PAW DFT, with waves that fade out about a cutoff of 510 eV and end at 561, a shifted 2×2×1 k-mesh and 0.2 eV of Gaussian smearing, extrapolated to none. The meta-GGA r²SCAN relaxed all the atoms, and so did the screened hybrid HSE06 for a defect that was put over 3.5 Å into the oxide. The other values, with the meta-GGA LAK's and the GGA PBEsol's, are single points on r²SCAN's structures. Each functional's last run had a search for lower electronic states, and a free spin unless a note says otherwise. A hybrid gives the oxide the widest gap of these, and is the least suited to the metal. Against 10 measured barriers for electrons, in stacks with stoichiometric interfaces, HSE06 was 1.34 eV off on average (42% of their size), mostly too low. That failed our check, as it did no better between like cases than predicting no change. Against 8 measured barriers for electrons, in stacks with oxidised interfaces, HSE06 was 0.80 eV off on average (25% of their size), mostly too low. That failed our check, as it did no better between like cases than predicting no change. A defect's shift of the barrier had the measured sign in 9 of 9 cases in HSE06, as a median over sites, though 7 of those medians were under 0.1 eV. No formation energy or size of a shift was checked. The cell is neutral, so any charge on the defect comes from the electrodes, whose Fermi level sets it. Every value is for this cell's 9.2 × 10¹³ defects per cm², with no correction to a lone defect. Inside the oxide that density favours smaller charges, lowers a positive defect's levels and raises a negative one's. No value has vibrations or temperature. The electrode has drawn O outwards, so that the oxide's outer layers are rebuilt and have O vacancies of their own. This stack's scavenging energies on an inner site of N are for the electrode's middle plane. The site lies 2.6 Å from the electrode's outer plane at interface 1, where Zr132 had six O and one N."], "members": [{"member": "Al", "note": "In PBEsol the oxide's inner atoms hold a little charge at the Fermi level, in the tails of the electrode's states or in states of their own.", "HSE06": 2.38, "LAK": 1.88, "r²SCAN": 2.17, "PBEsol": 2.38}, {"member": "La", "note": "In PBEsol the oxide's inner atoms hold a little charge at the Fermi level, in the tails of the electrode's states or in states of their own.", "HSE06": -0.43, "LAK": 0.08, "r²SCAN": -0.19, "PBEsol": -0.36}, {"member": "Ti", "note": "In PBEsol the oxide's inner atoms hold a little charge at the Fermi level, in the tails of the electrode's states or in states of their own.", "HSE06": 1.32, "LAK": 1.39, "r²SCAN": 1.37, "PBEsol": 1.29}], "agreement": {"margin": 0.05, "all methods": {"on_each_member's_sign": {"agree": 2, "disagree": 1}, "on_each_pair's_order": {"agree": 3, "disagree": 0}}, "LAK against HSE06": {"on_each_member's_sign": {"agree": 2, "disagree": 1}, "on_each_pair's_order": {"agree": 3, "disagree": 0}, "mean_difference": 0.0267, "mean_absolute_difference_as_percent_of_the_mean_size": 26.2, "mean_absolute_difference_in_changes_between_members_as_percent_of_their_mean_size": 35.9}, "r²SCAN against HSE06": {"on_each_member's_sign": {"agree": 3, "disagree": 0}, "on_each_pair's_order": {"agree": 3, "disagree": 0}, "mean_difference": 0.0267, "mean_absolute_difference_as_percent_of_the_mean_size": 12.1, "mean_absolute_difference_in_changes_between_members_as_percent_of_their_mean_size": 16.0}, "PBEsol against HSE06": {"on_each_member's_sign": {"agree": 3, "disagree": 0}, "on_each_pair's_order": {"agree": 3, "disagree": 0}, "mean_difference": 0.0133, "mean_absolute_difference_as_percent_of_the_mean_size": 2.4, "mean_absolute_difference_in_changes_between_members_as_percent_of_their_mean_size": 3.6}}}, {"quantity": "the shift of the electron barrier at the nearer interface, in eV", "methods_and_checks": ["Plane-wave PAW DFT, with waves that fade out about a cutoff of 510 eV and end at 561, a shifted 2×2×1 k-mesh and 0.2 eV of Gaussian smearing, extrapolated to none. The meta-GGA r²SCAN relaxed all the atoms, and so did the screened hybrid HSE06 for a defect that was put over 3.5 Å into the oxide. The other values, with the meta-GGA LAK's and the GGA PBEsol's, are single points on r²SCAN's structures. Each functional's last run had a search for lower electronic states, and a free spin unless a note says otherwise. A hybrid gives the oxide the widest gap of these, and is the least suited to the metal. Against 10 measured barriers for electrons, in stacks with stoichiometric interfaces, HSE06 was 1.34 eV off on average (42% of their size), mostly too low. That failed our check, as it did no better between like cases than predicting no change. Against 8 measured barriers for electrons, in stacks with oxidised interfaces, HSE06 was 0.80 eV off on average (25% of their size), mostly too low. That failed our check, as it did no better between like cases than predicting no change. A defect's shift of the barrier had the measured sign in 9 of 9 cases in HSE06, as a median over sites, though 7 of those medians were under 0.1 eV. No formation energy or size of a shift was checked. The cell is neutral, so any charge on the defect comes from the electrodes, whose Fermi level sets it. Every value is for this cell's 9.2 × 10¹³ defects per cm², with no correction to a lone defect. Inside the oxide that density favours smaller charges, lowers a positive defect's levels and raises a negative one's. No value has vibrations or temperature. The electrode has drawn O outwards, so that the oxide's outer layers are rebuilt and have O vacancies of their own. This stack's scavenging energies on an inner site of N are for the electrode's middle plane. The site lies 2.6 Å from the electrode's outer plane at interface 1, where Zr132 had six O and one N."], "members": [{"member": "Al", "note": "In PBEsol the oxide's inner atoms hold a little charge at the Fermi level, in the tails of the electrode's states or in states of their own.", "HSE06": 0.15, "LAK": 0.13, "r²SCAN": 0.13, "PBEsol": 0.11}, {"member": "La", "note": "In PBEsol the oxide's inner atoms hold a little charge at the Fermi level, in the tails of the electrode's states or in states of their own.", "HSE06": 0.01, "LAK": 0.02, "r²SCAN": 0.02, "PBEsol": 0.02}, {"member": "Ti", "note": "In PBEsol the oxide's inner atoms hold a little charge at the Fermi level, in the tails of the electrode's states or in states of their own.", "HSE06": 0.33, "LAK": 0.29, "r²SCAN": 0.29, "PBEsol": 0.25}], "agreement": {"margin": 0.02, "all methods": {"on_each_member's_sign": {"agree": 2, "disagree": 0, "too_close_to_tell": 1}, "on_each_pair's_order": {"agree": 3, "disagree": 0}}, "LAK against HSE06": {"on_each_member's_sign": {"agree": 2, "disagree": 0, "too_close_to_tell": 1}, "on_each_pair's_order": {"agree": 3, "disagree": 0}, "mean_difference": -0.0167, "mean_absolute_difference_as_percent_of_the_mean_size": 14.3, "mean_absolute_difference_in_changes_between_members_as_percent_of_their_mean_size": 15.6}, "r²SCAN against HSE06": {"on_each_member's_sign": {"agree": 2, "disagree": 0, "too_close_to_tell": 1}, "on_each_pair's_order": {"agree": 3, "disagree": 0}, "mean_difference": -0.0167, "mean_absolute_difference_as_percent_of_the_mean_size": 14.3, "mean_absolute_difference_in_changes_between_members_as_percent_of_their_mean_size": 15.6}, "PBEsol against HSE06": {"on_each_member's_sign": {"agree": 2, "disagree": 0, "too_close_to_tell": 1}, "on_each_pair's_order": {"agree": 3, "disagree": 0}, "mean_difference": -0.0367, "mean_absolute_difference_as_percent_of_the_mean_size": 26.5, "mean_absolute_difference_in_changes_between_members_as_percent_of_their_mean_size": 28.1}}}]}